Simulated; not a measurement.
{"formula": "Ga2SnGeS6", "space_group": "Fdd2", "property": "relaxed structure and ground state", "method": {"name": "r²SCANh", "program": "dft", "in_general": "The crystal is relaxed with density functional theory in a plane-wave PAW code, using r²SCANh, a hybrid of r²SCAN with a tenth of exact exchange, with spin. DFT starts from a learned potential's guess (PET-MAD or PET-OMat) where that lies near the starting structure, and from the starting structure too where the guess goes far. A few collinear magnetic orders are tried wherever a moment survives, and the relaxation keeps the starting symmetry unless such an order lowers it. All this is at 0 K, for perfectly ordered crystals, without zero-point energy, spin–orbit coupling, a Hubbard U or long-range dispersion forces. Here r²SCAN relaxes each crystal first and searches its magnetic orders. r²SCANh then relaxes it again on a coarser k-mesh, and its energy is corrected to the usual mesh by the change that r²SCAN shows between the two. That leaves an error of about 2 meV per atom in an insulator, and up to 20 in a metal. Where both functionals give a crystal no moments and a gap of over 0.15 eV, and r²SCAN shows that the coarser mesh displaces its structure, that is corrected in the same way."}, "values": {"volume_Å3_per_atom": 24.34, "density_g_per_cm3": 3.57, "formation_energy_eV_per_atom": -0.604, "band_gap_eV": 2.07, "least_direct_gap_eV": 2.07, "magnetic_order": "none"}, "structure": {"cell": {"a": 7.207, "b": 45.614, "c": 11.846}, "sites": [["Ga", "16b", 0.0053, 0.1843, 0], ["Ga", "16b", 0.0281, 0.1333, 0.2292], ["Sn", "16b", 0.0439, 0.3257, 0.0896], ["Ge", "8a", 0, 0, 0.31], ["Ge", "8a", 0, 0, 0.8012], ["S", "16b", -0.0009, 0.0395, 0.2037], ["S", "16b", 0.0099, 0.3693, 0.9206], ["S", "16b", -0.0047, 0.1444, 0.8951], ["S", "16b", 0.0066, 0.2541, 0.1717], ["S", "16b", 0.0137, 0.039, 0.6879], ["S", "16b", 0.0946, 0.1801, 0.1813]], "relaxed_in": "r²SCANh", "starting_structure": "a calculated one from the Materials Project", "before_relaxation": {"space_group": "Fdd2", "cell": {"a": 7.259, "b": 45.747, "c": 12.06}, "sites": [["Ga", "16b", 0.0099, 0.183, 0], ["Ga", "16b", 0.0344, 0.1339, 0.2278], ["Sn", "16b", 0.0325, 0.3236, 0.0823], ["Ge", "8a", 0, 0, 0.3041], ["Ge", "8a", 0, 0, 0.7956], ["S", "16b", 0.0023, 0.0402, 0.2004], ["S", "16b", 0.0024, 0.3684, 0.9187], ["S", "16b", 0.0046, 0.1435, 0.8942], ["S", "16b", 0.0065, 0.2548, 0.1655], ["S", "16b", 0.0135, 0.0392, 0.6837], ["S", "16b", 0.0911, 0.1813, 0.1804]]}}, "notes_on_the_results": {"notes": ["Relaxed Ga₂SnGeS₆: space group Fdd2, 40 atoms in the primitive cell, 24.34 Å³ per atom, 3.57 g/cm³", "Neighbours: Ga1 and Ga2 have 4 S at 2.20 to 2.34 Å [GaS₄ tetrahedron, angles 97 to 121°]. Sn has 6 S at 2.82 to 3.42 Å [1 more S at 3.55 Å]. Ge1 and Ge2 have 4 S at 2.20 to 2.28 Å [GeS₄ tetrahedron, angles 102 to 119°]. S1 and S5 have 1 Ge at 2.20 to 2.23 Å, 1 Ga at 2.27 to 2.34 Å (Ge–S–Ga 101 to 107°) and 1 Sn at 2.82 to 3.13 Å. S2 has 2 Ga at 2.28 and 2.29 Å (102° apart) and 2 Sn at 2.83 and 3.38 Å. S3 has 2 Ga at 2.20 and 2.25 Å (104° apart). S4 has 2 Ge at 2.27 and 2.28 Å (105° apart). S6 has 2 Ga at 2.25 and 2.26 Å (105° apart) and 1 Sn at 2.83 Å. The shortest Ga–Sn distance is 3.45 Å, Ga–Ga 3.50 Å, Ga–Ge 3.53 Å, Ge–Ge 3.60 Å and Sn–Ge 3.79 Å.", "DFT ends in this structure both from the starting structure and from a learned potential's guess. Those two relaxations were in r²SCAN, from whose result r²SCANh went on.", "Formation energy: −0.604 eV per atom, from α-Ga (space group Cmce), grey Sn (space group Fd-3m), Ge (space group Fd-3m) and orthorhombic S₈ (space group Fddd).", "Magnetism: no moments.", "r²SCAN had relaxed the crystal to 24.42 Å³ per atom.", "Band gap (r²SCANh): 2.07 eV, direct, at Γ. On this structure r²SCAN's gap is 1.45 eV, and direct."]}, "run_times": {"this_calculation": ["The learned potential PET-MAD, first guess at the structure, which DFT may not use (40 atoms): 12 s on 4 vCPUs (Intel Xeon).", "r²SCAN single point, 4 runs (40 atoms): from 34 s to 60 s (both of those: 15 k-points, spin-polarised) on 16 vCPUs, summing to 3.0 min.", "r²SCAN single point (40 atoms, 9 k-points): 18 s on 4 vCPUs (AMD EPYC).", "r²SCAN relaxation, 2 runs (40 atoms, 7 steps): 43 s (9 k-points) and 57 s (15 k-points) on 16 vCPUs.", "r²SCANh relaxation (40 atoms, 9 k-points, 7 steps): 5.7 min on 32 vCPUs (Intel Xeon).", "r²SCAN single point with band energies, 3 runs (40 atoms, 15 k-points): from 14 s (bands at 7 k-points) to 44 s (bands at 36 k-points) on 16 vCPUs, summing to 88 s.", "r²SCANh single point (40 atoms, 9 k-points): 53 s on 32 vCPUs (AMD EPYC).", "Together these used 5.2 vCPU-hours."]}}